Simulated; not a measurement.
{"formula": "BaCmSi4N7", "space_group": "P6_3mc", "property": "band gap", "method": {"name": "HSE06, without phonons or spin–orbit coupling, but for the values that name the coupling", "program": "dft", "known_error": "We have no test on such magnets, and in our tests on four magnetic dioxides of actinides HSE06 missed the measured gap by 0.3 eV on average."}, "notes": ["Whether the gap is direct is judged in the zone of the magnetic cell, which is twice as large as the crystal's primitive cell and folds its bands.", "That is with the moments along c, and is only an estimate, since a magnet's band edges may be other states in the two methods.", "The remaining notes are on the crystal's structure and ground state.", "Nearly all the compounds of Cm from which the hull is built are copies of like elements' compounds, so a missing competing phase is likelier than usual.", "r²SCAN can choose the wrong magnetic order, or give one to a crystal that really has none."], "caution": "The crystal's structure or ground state is in some doubt; see the notes after the results.", "values": {"band_gap_eV": 3.81, "gap_type": "indirect", "least_direct_gap_eV": 3.84, "band_gap_with_spin_orbit_eV": 3.53}, "structure": {"cell": {"a": 6.121, "c": 9.967}, "sites": [["Ba", "2b", "1/3", "2/3", 0], ["Cm", "2b", "1/3", "2/3", 0.3729], ["Si", "2a", 0, 0, 0.4523], ["Si", "6c", 0.1745, 0.8255, 0.6824], ["N", "2a", 0, 0, 0.2621], ["N", "6c", 0.1502, 0.8498, 0.5129], ["N", "6c", 0.4854, 0.5146, 0.7323]], "relaxed_in": "r²SCAN", "starting_structure": "a guess, made by putting other elements into another crystal's structure, with its cell estimated from like compounds, by learned potentials and a fit to DFT's volumes"}, "ground_state": {"method": "r²SCAN", "program": "dft", "energy_above_hull_meV_per_atom": 36, "band_gap_eV": 2.77, "band_gap_with_spin_orbit_eV": 2.49, "magnetic_order": "antiferromagnetic"}, "notes_on_the_results": {"notes": ["The gap with spin–orbit coupling is HSE06's, less the 0.28 eV that the coupling takes from the gap in r²SCAN on this structure.", "The remaining notes are on the crystal's structure and ground state.", "The ground state's band edges weren't searched for again with spin–orbit coupling, so its gap with that may be too wide."]}, "run_times": {"this_property": ["HSE06 single point with band energies (52 atoms, 18 k-points, bands at 7 k-points, spin-polarised): 18 min on 32 vCPUs (Intel Xeon)."]}}